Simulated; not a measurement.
{"formula": "RhSn4", "space_group": "Ccce", "property": "orbital make-up of the electronic states", "method": {"name": "r²SCAN, with Löwdin's projections of the states", "program": "our DFT code", "known_error": "In our tests on 61 crystals, our DFT code and VASP agreed within 0.05 eV on a centre and 1 point on a share nine times in ten, but another choice of orbitals often changes a share by 10 to 60% of itself, and typically moves a centre by 0.1 eV, or by 0.3 for an early metal's d and 0.7 for a metal's p."}, "notes": ["Our DFT code projects the states on free atoms' orbitals, made orthogonal by Löwdin's method, and our own script averages over energy, so counts and shares are approximate.", "A shell's centre is the mean energy of the middle 80% of its filled states, over all its element's atoms, and its marks are the means around their 10% and 90% points. Its count includes its share of the bonds, so a formally empty shell has one too.", "Energies are from the Fermi level, and states are counted down to −12 eV, or −17 for Sn 5s and Sn 5p. A shell may have gaps between its marks, so its centre is a mean and needn't be a level. Weight in a distant band can pull a mark far out, and the centre too.", "Densities of states are of both spins, and are converged to about 5%, except beside narrow peaks and in dips. Those at the Fermi level are averaged over about 0.1 eV, so beside a steep edge they take in its tail.", "The rest of the states lies in shells that aren't named, such as most elements' outer s, or in no orbital, as between the atoms. Most metals' empty p shells aren't projected on, so their neighbours' counts and shares take in part of that weight.", "These states are calculated without spin–orbit coupling, which would split Sn 5p.", "The remaining notes are on the crystal's structure and ground state.", "r²SCAN puts grey tin, the reference for Sn, about 0.1 eV per atom too far below white tin, the metal (against the real difference in Mehl et al., arXiv:2010.07168). So a metal's formation energy can be about 0.1 eV too high for each Sn atom, as our fit to measured intermetallics also finds, with a wide scatter. That changes its energy above the hull only where elemental Sn is a competing phase."], "caution": "The crystal's structure or ground state is in some doubt; see the notes after the results.", "structure": {"origin_choice": 2, "cell": {"a": 6.309, "b": 11.713, "c": 6.29}, "sites": [["Rh", "4a", 0, 0.25, 0.25], ["Sn", "16i", 0.1821, 0.1223, 0.5695]], "relaxed_in": "r²SCAN", "starting_structure": "a calculated one from the Open Quantum Materials Database"}, "values": {"filled_shells": {"Rh 4d": {"electrons_per_atom": 8.5, "centre_eV": -2.74, "lower_mark_eV": -4.8, "upper_mark_eV": -1.3}, "Sn 5s": {"electrons_per_atom": 1.5, "centre_eV": -7.03, "lower_mark_eV": -10.0, "upper_mark_eV": -2.1}, "Sn 5p": {"electrons_per_atom": 2.4, "centre_eV": -3.34, "lower_mark_eV": -8.3, "upper_mark_eV": -0.7}}, "states_at_the_fermi_level_per_eV_per_atom": 0.4, "mean_states_per_eV_per_atom_in_ranges_from_the_fermi_level": {"−1.5 to 0 eV": 0.55, "−0.3 to 0 eV": 0.38, "0 to 0.3 eV": 0.32, "0 to 1.5 eV": 0.37}, "shares_at_the_fermi_level_percent": {"Sn 5p": 67, "Sn 5s": 15, "Rh 4d": 14, "the rest": 4}, "states_at_the_fermi_level_per_eV_per_atom_of_its_element": {"Rh 4d": 0.27, "Sn 5s": 0.076, "Sn 5p": 0.33}}, "ground_state": {"method": "r²SCAN", "program": "our DFT code", "energy_above_hull_meV_per_atom": 41, "magnetic_order": "none"}, "notes_on_the_results": {"notes": ["Within 1.5 eV of the Fermi level the density of states, per eV and atom and averaged over about 0.1 eV, is highest (0.90) at −1.45 eV. Within 1.5 eV of the Fermi level it is lowest (0.29) at +0.25 eV.", "The remaining notes are on the crystal's structure and ground state.", "Another structure of this formula, one from the Materials Project in space group P3_121, lies 16 meV per atom below the crystal."]}, "run_times": {"this_property": ["Our DFT code, r²SCAN single point with density of states (10 atoms, 294 k-points, 1,584-point k-mesh for the density of states): 45 s on 16 vCPUs (Intel Xeon)."]}}